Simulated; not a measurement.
{"formula": "GaCrMoO6", "space_group": "P4_2nm", "property": "band gap", "method": {"name": "HSE06, without phonons or spin–orbit coupling", "program": "dft", "known_error": "In our tests on 44 magnetic insulators of 3d metals, HSE06 missed the measured gap, mostly an edge of absorption, by 0.7 eV on average, and was usually too wide."}, "notes": ["Whether the gap is direct is judged in the zone of the magnetic cell, which is twice as large as the crystal's primitive cell and folds its bands.", "The remaining notes are on the crystal's structure and ground state.", "r²SCAN+U can choose the wrong magnetic order, or give one to a crystal that really has none."], "structure": {"cell": {"a": 4.579, "c": 8.869}, "sites": [["Ga", "2a", 0, 0, 0], ["Cr", "2a", 0, 0, 0.3293], ["Mo", "2a", 0, 0, 0.6635], ["O", "4c", 0.1948, 0.1948, 0.8256], ["O", "4c", 0.1956, 0.1956, 0.5043], ["O", "4c", 0.2001, 0.2001, 0.1641]], "relaxed_in": "r²SCAN+U (U = 1 eV on Cr and 2.7 eV on Mo)", "starting_structure": "a calculated one from the Alexandria database"}, "values": {"band_gap_eV": 2.25, "gap_type": "direct", "least_direct_gap_eV": 2.25, "sizes_of_the_largest_moments_within_atomic_spheres_μB": {"Cr": 2.42}}, "ground_state": {"method": "r²SCAN+U", "program": "dft", "energy_above_hull_meV_per_atom": 45, "band_gap_eV": 1.38, "magnetic_order": "antiferromagnetic"}, "run_times": {"this_property": ["HSE06 single point with band energies (36 atoms, 32 k-points, bands at 4 k-points, spin-polarised): 2.0 min on 32 vCPUs (AMD EPYC)."]}}